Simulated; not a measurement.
{"formula": "KAlF4", "space_group": "P2_1/m", "property": "spin–orbit splittings at the band edges", "method": {"name": "r²SCAN with spin–orbit coupling", "program": "dft", "known_error": "In our tests on 11 semiconductors with no atom heavier than tellurium, r²SCAN's split-off energies were typically 5% under the measured ones (in Carrier and Wei, arXiv:cond-mat/0403409), while its gaps are usually too narrow, and its spin splittings have had only one test against measurement (Sakano et al., arXiv:1205.3005)."}, "notes": ["The bands, and so the gap, were made self-consistent with spin–orbit coupling, with no atom moved.", "The crystal has an inversion, which with time reversal keeps every level twofold, so no band's spins are split.", "Coordinates of k are in the reciprocal axes of the conventional cell.", "The remaining notes are on the crystal's structure and ground state.", "The gap of a halide in r²SCAN is typically 25 to 35% too narrow, by our tests."], "structure": {"cell": {"a": 6.411, "b": 7.239, "c": 7.344, "beta": 106.63}, "sites": [["K", "2e", 0.4458, 0.25, 0.3619], ["K", "2e", 0.4629, 0.25, 0.8643], ["Al", "2a", 0, 0, 0], ["Al", "2c", 0, 0, 0.5], ["F", "2e", 0.9471, 0.25, 0.9624], ["F", "2e", 0.9549, 0.25, 0.5138], ["F", "4f", 0.0052, 0.0266, 0.2513], ["F", "4f", 0.2841, 0.0333, 0.5768], ["F", "4f", 0.2822, 0.039, 0.064]], "relaxed_in": "r²SCAN", "starting_structure": "a measured one from the Crystallography Open Database"}, "values": {"r²SCAN_gap_without_the_coupling_eV": 8.02, "r²SCAN_gap_with_the_coupling_eV": 8.02, "valence_top_at": "near k = (0.25, 0, −0.08)", "conduction_bottom_at": "Γ", "valence_spin_splitting_meV": 0, "valence_spin_splitting_coefficient_α_eV_Å": 0, "conduction_spin_splitting_meV": 0, "conduction_spin_splitting_coefficient_α_eV_Å": 0}, "ground_state": {"method": "r²SCAN", "program": "dft", "energy_above_hull_meV_per_atom": 0, "magnetic_order": "none"}, "notes_on_the_results": {"notes": ["Without the coupling, neither edge is a threefold level that lies clear of the other bands, so no split-off energy is given."]}, "run_times": {"this_property": ["r²SCAN+SOC single point with band energies (24 atoms, 30 k-points, with a search for the band edges over many further k-points): 18 s on 16 vCPUs (AMD EPYC)."]}}